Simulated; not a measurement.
{"formula": "YIn3S6", "space_group": "P2_1/m", "property": "band gap", "method": {"name": "HSE06, without phonons or spin–orbit coupling, but for the values that name the coupling", "program": "dft", "known_error": "In our tests on 150 semiconductors to which it gave 1 to 4 eV, HSE06 missed the measured gap by 0.3 eV on average, and was up to about 1 eV too narrow in ionic ones."}, "notes": ["HSE06's band edges were sought on its k-mesh, at points where the ground state's bands lie at or near their edges, and where its own levels pointed to a narrower gap. So a place that symmetry doesn't fix is usually taken from those bands, and is only rough.", "Coordinates of k are in the reciprocal axes of the conventional cell."], "structure": {"cell": {"a": 10.85, "b": 3.852, "c": 11.221, "beta": 111.95}, "sites": [["Y", "2e", 0.2019, 0.25, 0.051], ["In", "2e", 0.334, 0.25, 0.4387], ["In", "2e", 0.5962, 0.25, 0.1692], ["In", "2e", 0.9824, 0.25, 0.7048], ["S", "2e", 0.1049, 0.25, 0.4515], ["S", "2e", 0.2396, 0.25, 0.7976], ["S", "2e", 0.5616, 0.25, 0.3961], ["S", "2e", 0.5895, 0.25, 0.9283], ["S", "2e", 0.7606, 0.25, 0.7449], ["S", "2e", 0.9631, 0.25, 0.101]], "relaxed_in": "r²SCAN", "starting_structure": "a calculated one from the Alexandria database"}, "values": {"band_gap_eV": 1.98, "gap_type": "indirect", "valence_top_at": "near k = (0.43, 0.18, 0.03)", "conduction_bottom_at": "Γ", "least_direct_gap_eV": 2.18, "least_direct_gap_at": "Γ", "band_gap_with_spin_orbit_eV": 1.98}, "ground_state": {"method": "r²SCAN", "program": "dft", "energy_above_hull_meV_per_atom": 34, "band_gap_eV": 1.57, "magnetic_order": "none"}, "notes_on_the_results": {"notes": ["Spin–orbit coupling doesn't change the gap in r²SCAN on this structure, and so is taken not to change HSE06's."]}, "run_times": {"this_property": ["HSE06 single point with band energies (20 atoms, 30 k-points, bands at 8 k-points): 50 s on 16 vCPUs (AMD EPYC).", "r²SCAN+SOC single point with band energies (20 atoms, 24 k-points, with a search for the band edges over many further k-points): 25 s on 16 vCPUs (AMD EPYC).", "Together these used 20 vCPU-minutes.", "Of these, the runs added for a study of the band edges with spin–orbit coupling (methods run: r²SCAN+SOC) used 6.7 vCPU-minutes.", "A calculation may also rest on runs that weren't added for it."]}}